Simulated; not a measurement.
{"formula": "BaVNiP2", "space_group": "I-4m2", "property": "relaxed structure and formation energy", "method": {"name": "r²SCAN", "program": "dft", "known_error": "On magnetic metals in our tests, it missed measured formation enthalpies by 0.08 eV per atom and volumes by 2% on average. Its competing phases and elements may have used any of our builds. Put on one zero, their energies agreed within 0.13 meV per atom in nine of ten, but about one magnetic run in fifty ended in another state."}, "notes": ["A learned potential took the relaxation's first steps, and DFT finished it. No distortion of lower symmetry was looked for, except any that an order of spins or orbitals brings, so the crystal may be unstable against one.", "The hull is built from a list of measured and predicted phases of these elements, in the same method. Most of those were relaxed by a learned potential and then loosely by DFT, which in a few left the potential's cell as it was.", "In our tests the cohesive energies of 22 transition metals missed by 0.4 eV per atom on average, and a compound carries its elements' errors in proportion.", "The states at the Fermi level are averaged over about 0.1 eV.", "Our list of phases has no other structure of this formula, so none was compared.", "r²SCAN can give a metal moments that are too large, or that the real one lacks, and can choose the wrong order."], "values": {"formation_energy_eV_per_atom": -1.04, "energy_above_hull_meV_per_atom": 0, "cohesive_energy_eV_per_atom": 4.67, "band_gap_eV": 0.0, "states_at_fermi_level_per_eV_per_atom": 0.28, "unenhanced_sommerfeld_coefficient_mJ_per_K2_per_mol_of_atoms": 0.67, "density_g_per_cm3": 5.27, "volume_Å3_per_atom": 19.48, "magnetic_order": "ferromagnetic", "kind_of_order_is_decided_in_this_method": true, "net_moment_μB_per_formula_unit": 1.04, "dimensions_of_bonding": 3, "is_polar": false, "nearest_neighbours_Å": {"Ni–P": 2.31, "V–P": 2.31, "Ba–P": 3.38}, "neighbours": {"Ba": "8 P at 3.38 Å [BaP₈ cube]", "V": "4 P at 2.31 Å and 4 Ni at 2.76 Å [VP₄ tetrahedron, angles 107 to 115°]", "Ni": "4 P at 2.31 Å and 4 V at 2.76 Å [NiP₄ tetrahedron, angles 107 to 115°]", "P": "2 V at 2.31 Å, 2 Ni at 2.31 Å and 4 Ba at 3.38 Å"}, "shortest_distances_of_other_pairs_Å": {"Ba–V": 3.74, "Ba–Ni": 3.74, "Ba–Ba": 3.9, "V–V": 3.9, "Ni–Ni": 3.9}, "lowest_mixture_of_other_formulas": [{"formula": "VNiP", "space_group": "Pnma", "share_of_atoms": 0.6, "formation_energy_eV_per_atom": -0.829, "structure_is_from": "the Materials Project"}, {"formula": "BaP", "space_group": "P-62m", "share_of_atoms": 0.4, "formation_energy_eV_per_atom": -1.236, "structure_is_by_analogy": true}], "energy_above_that_mixture_meV_per_atom": -48}, "structure": {"cell": {"a": 3.904, "c": 12.783}, "sites": [["Ba", "2a", 0, 0, 0], ["V", "2c", 0, 0.5, 0.25], ["Ni", "2d", 0, 0.5, 0.75], ["P", "4e", 0, 0, 0.347]], "relaxed_in": "r²SCAN", "before_relaxation": {"source": "a guess, made by putting other elements into another crystal's structure, and relaxing or resizing it with learned potentials", "space_group": "I-4m2", "cell": {"a": 3.911, "c": 12.821}, "sites": [["Ba", "2a", 0, 0, 0], ["V", "2c", 0, 0.5, 0.25], ["Ni", "2d", 0, 0.5, 0.75], ["P", "4e", 0, 0, 0.3479]]}}, "notes_on_the_results": {"notes": ["Through its 8 P, Ba shares faces with 4 Ba, edges with 4 Ba, 4 V and 4 Ni, and corners with 8 V and 8 Ni. Through its 4 P, V shares edges with 4 Ba and 4 Ni, and corners with 8 Ba and 4 V (V–P–V 115°). Through its 4 P, Ni shares edges with 4 Ba and 4 V, and corners with 8 Ba and 4 Ni (Ni–P–Ni 115°).", "The formation energy is relative to bcc Ba, bcc V, ferromagnetic fcc Ni and black P (measured enthalpies usually start from red P or else from white P, which lies higher).", "The relaxed crystal is itself among the listed phases, one built by analogy with a form of BaMnNiP₂.", "It has no gap, as the valence and conduction bands overlap, by at least 0.51 eV."]}, "run_times": {"relaxation_and_ground_state": ["The learned potential PET-OMat, first guess at the structure, which DFT may not use (5 atoms): 10 s on 4 vCPUs (AMD EPYC).", "r²SCAN single point, 7 runs: from 9 s (5 atoms, 100 k-points, spin-polarised) to 25 s (5 atoms, 972 k-points, spin-polarised) on 4 vCPUs (AMD EPYC), summing to 1.7 min.", "r²SCAN single point, 3 runs (spin-polarised): from 11 s (10 atoms, 486 k-points) to 34 s (20 atoms, 144 k-points, light settings) on 16 vCPUs (AMD EPYC), summing to 65 s.", "r²SCAN relaxation (5 atoms, 400 k-points, spin-polarised, 5 steps): 20 s on 4 vCPUs (AMD EPYC).", "r²SCAN relaxation (10 atoms, 486 k-points, spin-polarised, 4 steps): 17 s on 16 vCPUs (AMD EPYC).", "r²SCAN single point (10 atoms, 200 k-points, spin-polarised, light settings): 58 s on 4 vCPUs (AMD EPYC).", "r²SCAN single point with band energies, 2 runs (5 atoms, 972 k-points, spin-polarised): 17 s (bands at 210 k-points) and 19 s (bands at 650 k-points) on 16 vCPUs (AMD EPYC).", "r²SCAN single point with band energies, 2 runs (5 atoms, 972 k-points, spin-polarised): 22 s (bands at 10 k-points) and 26 s (bands at 22 k-points) on 4 vCPUs (AMD EPYC).", "Together these used 47 vCPU-minutes."]}}